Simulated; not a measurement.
{"formula": "Ta4AlC3", "space_group": "P6_3/mmc", "property": "the optical frequencies, with the atoms that move in each", "method": {"name": "lattice dynamics at Γ, starting from the crystal as relaxed in AM05", "program": "VASP 6.6.1", "run_in": "AM05", "as_run": ["VASP calculated the vibrations at Γ from displacements in AM05, for the relaxed crystal."], "in_general": "The harmonic frequencies at the zone centre of the primitive cell are calculated in the ground state's own method and magnetic order, for a metal or an insulator. They leave out the longitudinal shift, anharmonicity and the rest of the zone, so they can't show that a crystal is stable. Against 15 or more crystals' measurements, r²SCAN's and HSE06's highest frequency was typically 2 or 3% off, more if soft. Our DFT code gives the force constants, or VASP the forces on displaced atoms, from which our own scripts take them. The scripts impose the crystal's symmetry and the acoustic sum rule, and find the modes.", "caveats": ["Two forms have this group. This is α, of the Ti₄AlN₃ type, and β is calculated apart."]}, "notes": ["VASP calculated the vibrations at Γ from displacements in AM05, for the relaxed crystal."], "structure": {"cell": {"a": 3.103, "c": 24.088}, "sites": [["Ta", "4e", 0, 0, 0.1571], ["Ta", "4f", "1/3", "2/3", 0.055], ["Al", "2c", "1/3", "2/3", 0.25], ["C", "2a", 0, 0, 0], ["C", "4f", "1/3", "2/3", 0.6079]], "relaxed_in": "AM05", "starting_structure": "a measured one from the Crystallography Open Database"}, "values": {"lowest_optical_vibration_at_Γ_in_cm⁻¹": 41, "highest_vibration_at_Γ_without_the_longitudinal_shift_in_cm⁻¹": 696}, "notes_on_the_results": {"notes": ["Optical vibrations at Γ in cm⁻¹, each with the element that has the largest share of its kinetic energy: 41 (×2, 95% Ta), 59 (95% Ta), 67 (×2, 91% Ta), 84 (×2, 97% Ta), 101 (91% Ta), 122 (×2, 92% Ta), 130 (×2, 95% Ta), 130 (×2, 99% Ta), 130 (97% Ta), 135 (×2, 100% Ta), 179 (95% Ta), 180 (×2, 89% Al), 180 (×2, 89% Al), 192 (100% Ta), 209 (97% Ta), 214 (100% Ta), 338 (92% Al), 339 (91% Al), 572 (×2, 97% C), 572 (×2, 97% C), 624 (95% C), 624 (95% C), 662 (×2, 98% C), 665 (×2, 97% C), 665 (×2, 98% C), 666 (97% C), 666 (97% C), 667 (×2, 97% C), 693 (100% C), 696 (100% C).", "Each element's frequency in cm⁻¹, if one of its atoms moved in every primitive cell, all in step, with the other atoms held, as a root mean square over sites and directions: Ta 153, Al 236 and C 636. That leaves out the forces between an atom and its own copies, the nearest 3.1 Å away, so an atom that moved alone could be far faster. The root mean square of all the frequencies at Γ, with the three acoustic ones as zero, is 413 cm⁻¹."]}, "run_times": {"this_calculation": ["VASP, AM05 forces in one displaced cell for Γ phonons, 9 runs (16 atoms, 512 k-points): 12 to 34 min each on 16 vCPUs (AMD EPYC), summing to 3.6 h."]}}